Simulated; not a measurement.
{"formula": "Mg3PN", "space_group": "Pnma", "property": "orbital make-up of the electronic states", "method": {"name": "r²SCAN, with Löwdin's projections of the states", "program": "our DFT code", "known_error": "In our tests on 61 crystals, our DFT code and VASP agreed within 0.05 eV on a centre and 1 point on a share nine times in ten, but another choice of orbitals often changes a share by 10 to 60% of itself, and typically moves a centre by 0.1 eV, or by 0.3 for an early metal's d and 0.7 for a metal's p."}, "notes": ["Our DFT code projects the states on free atoms' orbitals, made orthogonal by Löwdin's method, and our own script averages over energy, so counts and shares are approximate.", "A shell's centre is the mean energy of the middle 80% of its filled states, over all its element's atoms, and its marks are the means around their 10% and 90% points. Its count includes its share of the bonds, so a formally empty shell has one too.", "What a shell has below the lowest energy that is counted, as in the 2s bands of N, O and F, is left out, so its count can be short.", "Energies are from the valence-band top, and states are counted down to −12 eV. A shell may have gaps between its marks, so its centre is a mean and needn't be a level. Weight in a distant band can pull a mark far out, and the centre too.", "The shares of the highest filled and the lowest empty state are means over any states that are degenerate with them. Those within 0.3 eV can differ, since a flatter band nearby can outweigh that state.", "The remaining notes are on the crystal's structure and ground state.", "The gap in r²SCAN is typically 20 to 30% too narrow, by our tests."], "caution": "Some of these results are doubtful; see the notes after them.", "values": {"filled_shells": {"P 3p": {"electrons_per_atom": 5.0, "centre_eV": -2.07, "lower_mark_eV": -4.6, "upper_mark_eV": -0.6}, "N 2p": {"electrons_per_atom": 5.1, "centre_eV": -2.71, "lower_mark_eV": -4.5, "upper_mark_eV": -0.9}}, "shares_within_0.3_eV_of_the_valence_band_top_percent": {"P 3p": 64, "N 2p": 32, "the rest": 4}, "shares_within_0.3_eV_of_the_conduction_band_bottom_percent": {"P 3p": 2, "the rest": 98}, "shares_of_the_highest_filled_state_percent": {"P 3p": 66, "N 2p": 32, "the rest": 2}, "shares_of_the_lowest_empty_state_percent": {"the rest": 100}}, "structure": {"cell": {"a": 5.885, "b": 8.312, "c": 5.894}, "sites": [["Mg", "4c", 0.0122, 0.25, 0.0571], ["Mg", "8d", 0.2182, 0.0297, 0.7183], ["P", "4c", 0.4798, 0.25, 0.9976], ["N", "4a", 0, 0, 0]], "relaxed_in": "r²SCAN", "starting_structure": "a calculated one from the Alexandria database"}, "ground_state": {"method": "r²SCAN", "program": "our DFT code", "energy_above_hull_meV_per_atom": 0, "magnetic_order": "none"}, "notes_on_the_results": {"notes": ["The rest of the states lies in shells that aren't named, such as most elements' outer s, or in no orbital, as between the atoms. At the conduction-band bottom it is so large that the named shells are a poor description. Most metals' empty p shells aren't projected on, so their neighbours' counts and shares take in part of that weight.", "The remaining notes are on the crystal's structure and ground state.", "Only estimates put some other structures of this formula higher, so one may still be lower. They rest on stored DFT results in ABINIT's r²SCAN and VASP's r²SCAN+rVV10, shifted by a fit to the scale of our DFT code's r²SCAN. Only the shift depends on structures that a learned potential relaxed."]}, "run_times": {"this_property": ["Our DFT code, r²SCAN single point with density of states (20 atoms, 75 k-points, 700-point k-mesh for the density of states): 27 s on 16 vCPUs (AMD EPYC)."]}}